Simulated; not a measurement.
{"formula": "MgRh4Zn2Ga", "space_group": "P4/mmm", "property": "relaxed structure and formation energy", "method": {"name": "r²SCAN", "program": "dft", "known_error": "On alloys and other crystals with few anions or none in our tests, it missed measured formation enthalpies by 0.05 eV per atom and volumes by 1.5% on average. Its competing phases and elements may have used any of our builds. Put on one zero, their energies agreed within 0.13 meV per atom in nine of ten, but about one magnetic run in fifty ended in another state."}, "notes": ["A learned potential took the relaxation's first steps, and DFT finished it. No distortion of lower symmetry was looked for, except any that an order of spins or orbitals brings, so the crystal may be unstable against one.", "The hull is built from a list of measured and predicted phases of these elements, in the same method. Most of those were relaxed by a learned potential and then loosely by DFT, which in a few left the potential's cell as it was.", "In our tests the cohesive energies of 22 transition metals missed by 0.4 eV per atom on average, and a compound carries its elements' errors in proportion.", "The states at the Fermi level are averaged over about 0.1 eV.", "A label such as Zn1 counts that element's sites, in the structure's order.", "The formation energy is relative to hcp Mg, fcc Rh, hcp Zn and α-Ga.", "Our list of phases has no other structure of this formula, so none was compared."], "values": {"formation_energy_eV_per_atom": -0.581, "energy_above_hull_meV_per_atom": 3, "cohesive_energy_eV_per_atom": 4.24, "band_gap_eV": 0.0, "states_at_fermi_level_per_eV_per_atom": 0.37, "unenhanced_sommerfeld_coefficient_mJ_per_K2_per_mol_of_atoms": 0.87, "density_g_per_cm3": 9.69, "volume_Å3_per_atom": 13.63, "magnetic_order": "none", "dimensions_of_bonding": 3, "is_polar": false, "nearest_neighbours_Å": {"Rh–Ga": 2.58, "Rh–Zn": 2.58, "Mg–Rh": 2.64}, "neighbours": {"Mg": "8 Rh at 2.64 Å and 6 Zn (4 at 3.01 and 2 at 3.02 Å)", "Rh": "4 Zn (2 at 2.58 and 2 at 2.64 Å), 2 Ga at 2.58 Å, 2 Mg at 2.64 Å and 6 Rh (1 at 2.92, 4 at 3.01 and 1 at 3.12 Å)", "Zn1": "8 Rh at 2.58 Å, 4 Ga at 3.01 Å and 2 Mg at 3.02 Å", "Zn2": "8 Rh at 2.64 Å, 4 Mg at 3.01 Å and 2 Ga at 3.02 Å", "Ga": "8 Rh at 2.58 Å and 6 Zn (4 at 3.01 and 2 at 3.02 Å)"}, "lowest_mixture_of_other_formulas": [{"formula": "RhZn", "space_group": "Pm-3m", "share_of_atoms": 0.5, "formation_energy_eV_per_atom": -0.436, "structure_is_from": "the Materials Project"}, {"formula": "MgRh2Ga", "space_group": "Fm-3m", "share_of_atoms": 0.5, "formation_energy_eV_per_atom": -0.731, "structure_is_from": "the Materials Project"}], "energy_above_that_mixture_meV_per_atom": 3}, "structure": {"cell": {"a": 4.25, "c": 6.038}, "sites": [["Mg", "1a", 0, 0, 0], ["Rh", "4i", 0, 0.5, 0.2584], ["Zn", "1b", 0, 0, 0.5], ["Zn", "1c", 0.5, 0.5, 0], ["Ga", "1d", 0.5, 0.5, 0.5]], "relaxed_in": "r²SCAN", "before_relaxation": {"source": "a calculated one from the Open Quantum Materials Database", "space_group": "P4/mmm", "cell": {"a": 4.3, "c": 6.089}, "sites": [["Mg", "1a", 0, 0, 0], ["Rh", "4i", 0, 0.5, 0.258], ["Zn", "1b", 0, 0, 0.5], ["Zn", "1c", 0.5, 0.5, 0], ["Ga", "1d", 0.5, 0.5, 0.5]]}}, "notes_on_the_results": {"notes": ["No lower state came from starting with parallel spins."]}, "run_times": {"relaxation_and_ground_state": ["The learned potential PET-MAD, first guess at the structure, which DFT may not use (8 atoms): 10 s on 4 vCPUs (AMD EPYC).", "r²SCAN single point, 5 runs (8 atoms): from 6 s (256 k-points, light settings) to 12 s (768 k-points) on 4 vCPUs, summing to 44 s.", "r²SCAN relaxation (8 atoms, 360 k-points, 4 steps): 15 s on 4 vCPUs (AMD EPYC).", "r²SCAN single point with band energies (8 atoms, 392 k-points, bands at 193 k-points): 17 s on 4 vCPUs (AMD EPYC).", "Together these used 5.7 vCPU-minutes."]}}